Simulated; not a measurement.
{"formula": "Nb2W2Mo3", "space_group": "C2/m", "property": "Bader charges", "method": {"name": "r²SCAN, with Bader's analysis of the density", "program": "our DFT code", "known_error": "In our tests on over 100 crystals, our DFT code's and VASP's mean charges of an element differed by 0.01 e in the median, and by about 0.3 e at most, in perchlorates, where our DFT code's match a calculation with all the electrons."}, "notes": ["Sites are numbered by element in the order of the structure's list, and are given only where an element's atoms differ by 0.05 e or more.", "A Bader charge is not an oxidation state: in a salt it's usually smaller, and in an alloy it also counts how the atoms share the space.", "Our own script averages the atoms' charges, and gives any maximum of the density on a bond between two like atoms of a non-metal or metalloid to those atoms.", "Electrons between the atoms, as in an electride, count as an atom's unless the density has a maximum there.", "The values leave out spin–orbit coupling."], "structure": {"cell": {"a": 10.12, "b": 3.189, "c": 7.138, "beta": 98.13}, "sites": [["Nb", "4i", 0.289, 0, 0.8543], ["W", "4i", 0.4298, 0, 0.2892], ["Mo", "2a", 0, 0, 0], ["Mo", "4i", 0.1416, 0, 0.4317]], "relaxed_in": "r²SCAN", "starting_structure": "a calculated one from the Alexandria database"}, "values": {"mean_charges_e": {"Nb": 0.58, "W": -0.33, "Mo": -0.16}, "charges_of_unlike_sites_e": {"Mo1": -0.28, "Mo2": -0.1}, "mean_basin_volumes_Å3": {"Nb": 14.7, "W": 17.9, "Mo": 16.3}}, "ground_state": {"method": "r²SCAN", "program": "our DFT code", "energy_above_hull_meV_per_atom": 31, "magnetic_order": "none"}, "repeats": [{"of": "Bader's analysis", "report": ["The program critic2 divided VASP's r²SCAN density of our DFT code's structure among the atoms by Bader's method.", "Bader charges, in e, as each element's mean: Nb +0.56, W −0.32 and Mo −0.16.", "Where an element's atoms differ, their charges by site are: Mo1 −0.28 and Mo2 −0.10."]}], "run_times": {"this_property": ["Our DFT code, r²SCAN single point with Bader charges (7 atoms, 864 k-points): 13 s on 16 vCPUs (AMD EPYC)."]}}